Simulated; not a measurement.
{"subject": "Segregation of H to the coincidence interface of Mo(110) with Si-terminated 3C-SiC(111)", "series": ["Guests at the coincidence interface of Mo(110) with Si-terminated 3C-SiC(111), in which the guest changes", "H at the interfaces of Mo (bcc), in which the other material or the faces that meet changes"], "method": "Plane-wave PAW r²SCAN, at a cutoff of 510 eV, with no spin–orbit coupling, zero-point energy or entropy. The periodic cell has 150 sites and one guest for every 0.84 nm² of the interface, 8.2 Å from its images. Its size is fixed, and its second interface, whose atoms are held, is 13.0 Å away across the Mo. The learned potential PET-MAD proposed forms at the interface from 70 starts. r²SCAN relaxed 9 of those forms, mostly the likeliest to be lowest. The perfect crystal, in a cell of 128 sites, was searched likewise. The starts had the guest both on sites and in holes, and an atom that it replaces goes to the perfect crystal. A guest beside a vacancy wasn't tried, and a large one may lie lower there. Nor was it tried on the sites of the SiC or inside that, where it may lie lower. Relaxations ran to 0.015 eV/Å, looser than the program's default, on 5 k-points with a Gaussian smearing of 0.25 eV. Each energy is a single point on 30 k-points, at a smearing of 0.15 eV, with a search for lower electronic states, extrapolated to no smearing. In those the program solves a few k-points and interpolates to the rest, which isn't its default, and the search's trials take a coarser mesh. The other cells' meshes are about as dense. The other methods are such single points on r²SCAN's lowest structures, scaled to their own volume of Mo: PBEsol (480 eV, lengths × 0.9932) and RPBE (480 eV, lengths × 1.008). Neighbours are an element's atoms up to 1.25 times as far as its nearest. A segregation energy is a form's energy less that of the guest's lowest form in the perfect crystal, so a negative one means that the interface binds it. Whether the guest would dissolve or precipitate isn't tested.", "known_errors": "In our tests on 6 cases at interfaces, twice the area moved the lowest segregation energy by 0.04 eV on average (8% of the mean size, and at most 0.11 eV), and the change in the work of separation by 0.07 eV on average (8% of the mean size, and at most 0.18 eV). Harder searches on other potentials found a form over 0.05 eV lower, in the bulk or at the interface, in none of 20 random cases, and on the faces in 4 of 20. None of those tests had a compound wire or SiO2. ", "lab_check": "Too few measurements could be compared to pass or fail our segregation energies at interfaces. Against the only one, a loosely measured enthalpy at Al's interface with Al₂O₃, r²SCAN bound the guest too weakly, by 57% of the measured size.", "clean_interface": {"method": "r²SCAN", "surface_cells_of_wire_and_partner": [6, 5], "angle_between_their_shortest_lattice_vectors_deg": 19.5, "wire_strain_percent": 0, "partner_principal_strains_percent": [2.3, 0.2], "wire_thickness_A": 13.0, "partner_thickness_A": 10.2, "wire_atoms_in_a_full_layer": 12, "wire_atoms_added_at_the_interface": -2, "wires_outer_layers": [{"atoms": 10, "spacing_from_the_partners_first_layer_A": 1.9}], "pairs_across_the_interface": {"Mo-C": {"shortest_A": 2.52, "within_2.76_A": {"pairs_per_nm2": 11.9, "mean_A": 2.53}}, "Mo-Si": {"shortest_A": 2.52, "within_3.18_A": {"pairs_per_nm2": 35.6, "mean_A": 2.62}}}, "work_of_separation_J_m2": 4.15, "parted_face": "The faces keep the interface's own arrangement or number of atoms, so they aren't both perfect.", "work_of_adhesion_against_a_perfect_face_J_m2": 3.71, "work_of_parting_one_layer_within_the_wire_J_m2": 5.89, "found_by": "learned potentials' searches over translations and the number of the wire's atoms, with the lowest forms relaxed in r²SCAN. The orientation and termination were chosen, and the interface was kept sharp."}, "in_the_perfect_crystal": [{"form": "interstitial", "r²SCAN": {"nearest_site_of_the_clean_cell_A": 1.76, "guest_to_neighbours_A": {"Mo": [1.83, 1.83, 1.83, 1.83]}, "guest_Voronoi_volume_A3": 8.8, "largest_move_of_the_host_A": 0.07, "guest_Bader_charge_e": -0.56}}], "at_the_interface": [{"form": "interstitial, 1.7 Å from the plane", "such_places_per_nm2": 2.37, "r²SCAN": {"nearest_site_of_the_clean_cell_A": 1.94, "guest_to_neighbours_A": {"Mo": [1.96, 2.02, 2.04, 2.06, 2.21]}, "guest_Voronoi_volume_A3": 10.4, "largest_move_of_the_host_A": 0.07, "guest_Bader_charge_e": -0.49, "segregation_energy_eV": -0.75}}, {"form": "interstitial, 1.8 Å from the plane", "such_places_per_nm2": 2.37, "r²SCAN": {"nearest_site_of_the_clean_cell_A": 2.0, "guest_to_neighbours_A": {"Mo": [2.01, 2.06, 2.06, 2.08, 2.16, 2.34]}, "guest_Voronoi_volume_A3": 9.9, "largest_move_of_the_host_A": 0.06, "guest_Bader_charge_e": -0.46, "segregation_energy_eV": -0.74}}, {"form": "interstitial, 2.0 Å from the plane", "such_places_per_nm2": 2.37, "r²SCAN": {"nearest_site_of_the_clean_cell_A": 1.97, "guest_to_neighbours_A": {"Mo": [2.02, 2.05, 2.09, 2.09, 2.11, 2.13]}, "guest_Voronoi_volume_A3": 9.2, "largest_move_of_the_host_A": 0.05, "guest_Bader_charge_e": -0.44, "segregation_energy_eV": -0.7}}, {"form": "interstitial, 2.0 Å from the plane", "such_places_per_nm2": 2.37, "r²SCAN": {"nearest_site_of_the_clean_cell_A": 1.94, "guest_to_neighbours_A": {"Mo": [1.98, 2.03, 2.04, 2.12, 2.22, 2.25]}, "guest_Voronoi_volume_A3": 9.7, "largest_move_of_the_host_A": 0.05, "guest_Bader_charge_e": -0.44, "segregation_energy_eV": -0.67}}, {"form": "interstitial, 1.3 Å from the plane", "such_places_per_nm2": 2.37, "r²SCAN": {"nearest_site_of_the_clean_cell_A": 1.81, "guest_to_neighbours_A": {"Mo": [1.87, 1.88, 1.89, 1.93]}, "guest_Voronoi_volume_A3": 10.0, "largest_move_of_the_host_A": 0.07, "guest_Bader_charge_e": -0.54, "segregation_energy_eV": -0.67}}, {"form": "interstitial, 1.5 Å from the plane", "such_places_per_nm2": 2.37, "r²SCAN": {"nearest_site_of_the_clean_cell_A": 1.8, "guest_to_neighbours_A": {"Mo": [1.9, 1.92, 1.95, 1.97]}, "guest_Voronoi_volume_A3": 10.2, "largest_move_of_the_host_A": 0.12, "guest_Bader_charge_e": -0.52, "segregation_energy_eV": -0.65}}], "lowest_form": {"segregation_energy_eV": {"r²SCAN": -0.75, "PBEsol": -0.79, "RPBE": -0.71}, "agreement": "The methods agree on the sign. In r²SCAN, PBEsol and RPBE the interface binds the guest. They span 0.08 eV, or 10% of the largest."}, "cohesion": {"method": "The cell is parted between its two materials by 13 Å of vacuum, with a dipole correction, and relaxed. The change in the work of separation is the guest's energy on the faces less that in its lowest form at the interface (Rice and Wang's measure), so a positive one strengthens it and a negative one embrittles it. This is ideal brittle parting, with no plasticity, and it matters only as far as the guest gathers there. r²SCAN relaxed 4 of the potential's forms on the faces. The two materials stay joined at the cell's second interface.", "lab_check": "This sort missed its lab check, of the sign of a guest's effect on adhesion. With the guest in the lowest form that counted on either face, r²SCAN (in some cases r²SCAN+rVV10) had the right sign in 12 of 13 cases where it lowers a measured adhesion, and in 6 of 11 where it raises one (3 of 11 before we found values on oxides' faces unsound, and stopped counting them). With the guest kept on the wire's face those were 9 of 13 and 9 of 11. Most of the measurements are loose, and a bare face can be far more reactive than a real one.", "doubts": ["Some of these results are doubtful; see the notes after them."], "with_the_guest_on_the_face_of_the_wire": {"form": "added, 1.2 Å beyond the outermost plane of the face of Mo", "r²SCAN": {"guest_to_neighbours_A": {"Mo": [1.87, 1.92]}, "largest_move_of_the_host_A": 0.08, "guest_Bader_charge_e": -0.5, "change_in_work_function_eV": 0.08, "segregation_energy_eV": -1.5}, "change_in_work_of_separation_eV_per_guest": {"r²SCAN": -0.75, "PBEsol": -0.6, "RPBE": -0.72}, "at_this_coverage": {"r²SCAN": {"J_m2": -0.14, "percent_of_the_clean_work": -3.4}}, "agreement": "The methods agree on the sign. In r²SCAN, PBEsol and RPBE it lowers the work of this parting, which isn't the easiest. They span 0.15 eV, or 20% of the largest."}, "with_the_guest_on_the_face_of_the_other_material": {"form": "added, 1.5 Å beyond the outermost plane of the face of SiC", "r²SCAN": {"guest_to_neighbours_A": {"Si": [1.49]}, "largest_move_of_the_host_A": 0.03, "guest_Bader_charge_e": -0.7, "change_in_work_function_eV": -0.02, "segregation_energy_eV": -2.14}, "change_in_work_of_separation_eV_per_guest": {"r²SCAN": -1.39, "PBEsol": -1.24, "RPBE": -1.43}, "at_this_coverage": {"r²SCAN": {"J_m2": -0.26, "percent_of_the_clean_work": -6.4}}, "agreement": "The methods agree on the sign. In r²SCAN, PBEsol and RPBE it lowers the work of separation of the interface. They span 0.19 eV, or 13% of the largest."}, "notes_on_the_results": {"doubts": ["In r²SCAN, PBEsol and RPBE, on the faces, the cell without the guest is magnetic, and the guest can change its moments."]}}, "structure": {"about": "The lowest form at the interface, relaxed in r²SCAN, in Å, from the guest outwards. The interface is normal to z.", "cell": [[-2.729, 7.718, 0.0], [-10.914, 0.0, 0.0], [0.109, -0.55, 23.147]], "atoms": "H 0.00 0.00 0.00; Mo -0.79 1.61 0.80; Mo -1.06 -1.51 0.82; Mo 1.30 0.45 -1.50; Mo -1.43 0.39 -1.43; Mo 2.05 -0.12 0.80; Mo -0.36 -2.27 -1.45; Si 0.92 -1.54 2.69; Si 0.95 1.56 2.68; Si -1.80 0.03 2.73; Mo 0.46 2.99 -1.43; Mo 2.35 -2.12 -1.43; Mo -3.42 -0.11 0.79; Mo 1.71 -3.14 0.77; Mo 1.84 3.17 0.79; C -0.88 1.57 3.30; C -0.88 -1.53 3.32; C 1.84 0.02 3.31; Mo 0.46 -0.87 -3.69; Mo -2.22 2.96 -1.43; Mo -3.10 -2.12 -1.42; Mo -0.46 1.70 -3.69; Mo 4.04 0.39 -1.42; Mo -2.26 -0.89 -3.69; Mo -4.18 0.46 -1.47; Si -1.83 -3.07 2.69; Si -1.82 3.10 2.69; Si 3.68 0.03 2.72; Mo 3.24 2.96 -1.43; Mo 2.28 1.70 -3.69; Mo 4.43 -1.47 0.80; Mo -3.62 3.15 0.79; C 1.83 -3.08 3.31; C 1.84 3.11 3.31; C -3.61 0.02 3.32; Mo -3.75 -3.13 0.77; Mo 3.20 -0.88 -3.69; Mo 4.68 1.60 0.78; Mo -3.17 1.70 -3.69; Mo -1.35 -3.46 -3.68; Mo 1.40 -3.46 -3.70; Si 3.63 -3.06 2.68; Si -4.52 1.55 2.68; Si 3.64 3.10 2.69; Si -4.54 -1.53 2.68; Si -0.87 -1.53 5.21; Si -0.87 1.57 5.20; Si 1.86 0.02 5.20; Mo 5.09 -2.25 -1.44; C -3.63 -3.08 3.31; C 0.05 0.02 5.80; C -3.62 3.10 3.31; C 4.57 -1.53 3.33; C 4.58 1.57 3.31; Mo -5.00 2.99 -1.42; Mo 1.37 0.40 -5.89; Mo -1.36 0.41 -5.91; Mo -5.00 -0.87 -3.69; Mo -0.43 -2.17 -5.91; Si 1.86 -3.07 5.20; Si -3.60 0.02 5.21; Si 1.85 3.11 5.20; Mo -4.06 -3.46 -3.69; Mo 4.11 -3.46 -3.68; C 0.05 -3.08 5.80; C -2.68 -1.53 5.81; C -2.68 1.56 5.81; C 0.04 3.11 5.81; C 2.78 -1.53 5.80; C 2.77 1.56 5.81; Mo 0.47 2.98 -5.92; Mo 2.29 -2.16 -5.89; Mo -2.27 2.98 -5.91; Mo -3.17 -2.16 -5.89; Si -3.60 -3.07 5.20; Si -3.60 3.10 5.20; Si 4.59 -1.53 5.21; Si 4.59 1.57 5.20; Mo -5.92 1.70 -3.69; Mo -4.08 0.40 -5.89; Mo 4.10 0.41 -5.91; Mo 3.19 2.98 -5.91; Si 0.06 0.02 7.70; C -5.41 0.03 5.80; Mo 5.03 -2.17 -5.91; Mo 0.45 -0.89 -8.12; Mo -4.99 2.98 -5.92; Si 0.06 -3.07 7.71; Mo -0.43 1.69 -8.12; Si -2.67 -1.53 7.71; Si -2.68 1.57 7.72; Si 0.05 3.11 7.72; Si 2.78 -1.53 7.71; Si 2.78 1.57 7.72; Mo -2.25 -0.88 -8.11; C 0.97 -1.53 8.28; C -1.74 0.02 8.30; C -5.41 3.11 5.81; C 0.96 1.58 8.34; C 5.50 -3.08 5.80; Mo 2.31 1.70 -8.15; Mo 3.21 -0.88 -8.11; Mo -3.15 1.70 -8.15; Mo -1.37 -3.45 -8.12; Mo 1.36 -3.47 -8.16; C -1.74 -3.07 8.32; C -1.76 3.10 8.33; C 3.72 0.02 8.30; Si -5.40 0.02 7.70; C -4.49 -1.53 8.28; Mo -5.01 -0.89 -8.12; C -4.50 1.58 8.34; C 3.72 -3.07 8.32; C 3.69 3.10 8.33; Mo 4.09 -3.45 -8.13; Mo -4.10 -3.47 -8.16; Si -5.40 3.11 7.72; Si 5.51 -3.07 7.71; Mo -5.89 1.69 -8.12; Si 0.99 -1.52 10.18; Si -1.77 0.01 10.20; Mo 1.44 0.41 -10.30; Si 0.99 1.55 10.26; Mo -1.25 0.42 -10.36; Mo -0.54 -2.16 -10.40; Mo 2.21 -2.17 -10.29; Mo 0.49 2.97 -10.35; Si -1.76 -3.04 10.25; Si 3.68 0.01 10.20; Si -1.74 3.12 10.24; C 1.90 0.00 10.71; Mo -2.28 2.96 -10.30; C -0.81 -1.50 10.83; Mo -3.25 -2.17 -10.29; Mo -4.02 0.41 -10.30; C -0.85 1.57 10.96; Mo 3.18 2.96 -10.30; Mo 4.21 0.42 -10.36; Si -4.47 -1.52 10.18; C -3.56 0.00 10.71; Si -4.46 1.55 10.26; Si 3.70 -3.04 10.25; C 1.90 -3.05 10.74; Si 3.72 3.12 10.24; C 1.92 3.12 10.93; Mo 4.91 -2.16 -10.40; C -3.56 -3.05 10.74; Mo -4.97 2.97 -10.35; C 4.65 -1.50 10.83; C -3.54 3.12 10.93; C 4.60 1.57 10.96"}, "run_times": ["relaxations with the learned potential PET-MAD, which propose the guest's sites, 3 runs (128 to 150 atoms): 63 to 318 s each on 16 vCPUs (AMD EPYC).", "r²SCAN relaxation, 14 runs (128 to 151 atoms): 151 to 632 s each on 8 vCPUs (AMD EPYC, Intel Xeon).", "r²SCAN single point, with a search for lower electronic states, in the DFT code, 11 runs (128 to 151 atoms): 34 to 100 s each on one H200.", "PBEsol stresses of the perfect crystal, for its lattice, in the DFT code (1 atoms): 5 s on 16 vCPUs (AMD EPYC).", "PBEsol single point, with a search for lower electronic states, in the DFT code, 5 runs (129 to 151 atoms): 26 to 65 s each on one H200.", "PBEsol single point, with a search for lower electronic states, in the DFT code, 3 runs (128 to 151 atoms): 233 to 269 s each on 16 vCPUs (AMD EPYC).", "RPBE stresses of the perfect crystal, for its lattice, in the DFT code (1 atoms): 4 s on 16 vCPUs (AMD EPYC).", "RPBE single point, with a search for lower electronic states, in the DFT code, 5 runs (129 to 151 atoms): 21 to 74 s each on one H200.", "RPBE single point, with a search for lower electronic states, in the DFT code, 3 runs (128 to 151 atoms): 164 to 453 s each on 16 vCPUs (AMD EPYC, Intel Xeon).", "r²SCAN single point, with a search for lower electronic states, in the DFT code, 6 runs (151 atoms): 444 to 936 s each on 16 vCPUs (AMD EPYC, Intel Xeon).", "r²SCAN relaxation (150 atoms): 743 s on 16 vCPUs (AMD EPYC).", "r²SCAN relaxation, 9 runs (150 to 151 atoms): 17 to 28 s each on one H200."]}